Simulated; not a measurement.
{"formula": "CsLiPbCl6", "space_group": "P312", "property": "refractive index and optical absorption", "method": {"name": "r²SCAN+rVV10 by independent particles, moved to HSE06's gap, without excitons, local fields, phonons or spin–orbit coupling", "program": "dft", "known_error": "In our tests on 54 crystals with direct gaps over 1.2 eV, it missed the refractive index measured below the gap by 3% on average, while Abbe numbers were about a quarter too high, and absorption near the edge was often only half the measured."}, "notes": ["If p, d or f levels of Pb form a band edge, spin–orbit coupling mixes them, which can brighten a weak or forbidden transition, though not one that parity forbids, and can shrink the spread between polarisations.", "The onsets share the error of HSE06's gap. In our tests on 150 semiconductors to which it gave 1 to 4 eV, HSE06 missed the measured gap by 0.3 eV on average, and was up to about 1 eV too narrow in ionic ones.", "The remaining notes are on the crystal's structure and ground state.", "The gap of a halide in r²SCAN+rVV10 is typically 25 to 35% too narrow, by our tests."], "values": {"refractive_index_at_long_wavelengths": 1.76, "electronic_permittivity": 3.11, "refractive_index_at_589_nm": 1.84, "refractive_index_at_589_nm_by_polarisation": {"across c": 1.86, "along c": 1.8}, "birefringence_at_long_wavelengths": 0.029, "birefringence_at_589_nm": 0.056, "abbe_number": 10, "onset_of_direct_absorption_at_1_per_μm_eV": 3.05, "onset_above_band_gap_eV": 0.08, "onset_of_direct_absorption_at_10_per_μm_eV": 3.17, "direct_absorption_at_589_nm_per_μm": 0, "efficiency_of_an_ideal_solar_cell_0.5_μm_thick_by_direct_absorption_percent": 4.2}, "structure": {"cell": {"a": 6.557, "c": 7.802}, "sites": [["Cs", "1a", 0, 0, 0], ["Li", "1d", "1/3", "2/3", 0.5], ["Pb", "1f", "2/3", "1/3", 0.5], ["Cl", "6l", 0.3668, 0.0003, 0.6874]], "relaxed_in": "r²SCAN+rVV10", "starting_structure": "a calculated one from the Alexandria database"}, "ground_state": {"method": "r²SCAN+rVV10", "program": "dft", "energy_above_hull_meV_per_atom": 66, "magnetic_order": "none"}, "notes_on_the_results": {"notes": ["Every transition is moved up by 0.82 eV, which makes the least direct gap 2.98 eV, as in HSE06. That is also its band gap, to within 0.02 eV.", "The transition across r²SCAN+rVV10's least direct gap, at Γ, is weak: its Kane energy 2|p|²/m is 0.06 eV, as a mean over polarisations (0.09 across c and 0.00 along c). That is summed over the 2 transitions within about 0.03 eV of the lowest. The first transition at that point whose mean Kane energy is 1 eV or more lies 2.59 eV higher.", "Some polarisation reaches 1 per μm at 3.03 eV, and at 3.14 eV all of them do, a spread of 0.12 eV. By axis, it is first reached at 3.03 eV across c and 3.14 eV along c.", "Up to 10 eV, the mean ε₂, smoothed by 0.1 eV, has peaks of 1.9 at 3.6 eV, 7.7 at 5.7 eV and 5.1 at 8.9 eV.", "Sunlight (AM1.5G) offers 2.1 mA/cm² above the band gap of 2.96 eV, of which a film 500 nm thick on a mirror, with no reflection at its front, absorbs 1.7. With only the radiative loss of a perfect absorber with that gap, a film's efficiency would be 4.2%."]}, "run_times": {"this_property": ["HSE06 single point with band energies (9 atoms, 48 k-points, bands at 6 k-points): 50 s on 16 vCPUs (Intel Xeon).", "r²SCAN+rVV10 single point with independent-particle optics (9 atoms, 81 k-points, 85 bands, k·p interpolation between the k-points): 44 s on 4 vCPUs (Intel Xeon).", "r²SCAN+rVV10 single point with independent-particle optics (9 atoms, 81 k-points, 1 k-point for the optics, 18 empty bands): 42 s on 4 vCPUs (Intel Xeon).", "Together these used 19 vCPU-minutes."]}}